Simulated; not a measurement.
{"material": "TaN on CdSe(10-10)", "family": "semiconductors under one contact", "design": {"semiconductor": "CdSe", "face": "(10-10)", "contact": "TaN"}, "name": "TaN on CdSe(10-10)", "semiconductor": "CdSe", "semiconductor_face": "(10-10)", "contact": "TaN", "contact_structure": "rock salt", "contact_space_group": "Fm-3m", "spin": "none, so any magnetic order is left out", "terminating_element": null, "segregated_element": null, "method": "Periodic cells of alternating semiconductor and contact, each with two interfaces and its own orientation of the contact, which takes the strain. The learned potential PET-MAD chose each cell's endings and arrangement. Our DFT code then relaxed all but the semiconductor's middle in r²SCAN (PAW, 480 eV). A barrier joins r²SCAN's Fermi level to the bulk's HSE06 band edges through the electrostatic potential in that middle, with spin–orbit coupling in the valence edge. It and the interface energy are means of the cell's two interfaces. The interface energy is against the bulk semiconductor and a bulk supercell of the strained contact that is free to distort, at the chemical potentials given, which are in the middle of any range that is left free, and against the pure element for any added atoms. That supercell has the area in which the cell was searched, and is at least 8 Å thick. The interface energy with no reservoir has each cell at the potentials that favour it least, of those that the two crystals allow. A relaxation has settled once its forces are under 0.12 eV/Å and the next step promises under 0.03 eV, or once they are under 0.35 eV/Å and two steps have gained under 0.03 eV.", "check_against_measurements": {"summary": "The calculated electron barriers were compared with 84 published values, for cleanly laid metals and a few silicides on 16 semiconductors, and their difference between two semiconductors under one contact was 0.42 eV off (root mean square), or 0.38 eV without two partly finished cases. Diamond, SiC, GaN and ZnO were then set aside, as their barriers had been 0.6 to 1.2 eV off in separate checks of changing the contact, and on the other eleven it was 0.30 eV off, against 0.58 eV for predicting none, with barriers that were 0.16 eV too low on average, and nearly 0.4 eV on ZnS, ZnTe and CdTe. The difference between two contacts on one III–V crystal was worse than predicting none, and so was that between two nitrides or other such compounds on Si or Ge. On Ge, counting a later comparison, six of the seven contacts that were calculated under 0.35 eV measure 0.49 to 0.60. The ordered alloys, InAs, GaSb, AlSb, AlP, BP, BAs, BeTe, CdSe, the polar faces of CdS, compound contacts on any of these but Si and Ge, hole barriers, interface energies and the effect of changing the face are unchecked.", "properties": {"electron barrier": {"bar": "missed, with an error in a change of 0.42 eV, against a bar of 0.40 and 1.50 for predicting no change, once two partly finished cases are counted", "least_change_taken_as_resolved": "0.45 eV"}}, "failed": {"a barrier's change between two contacts on one III–V crystal": "an error in a change of 0.22 eV, against a bar of 0.40 and 0.17 for predicting no change", "a barrier's change between two nitrides or other such compounds on Si or Ge": "an error in a change of 0.36 eV, against a bar of 0.40 and 0.26 for predicting no change"}}, "notes": ["every interface is clean and at 0 K; the search lets the outer 3 to 4 Å of each crystal mix, which for a reactive metal can take up most or all of the contact, as that may be only 11 Å thick", "the search is short and can miss the lowest arrangement, and the barriers have no image lowering or band bending", "the k-mesh is shifted to leave out the zone's centre, so states at a band's very edge aren't sampled; a negative barrier means that the Fermi level lies in the band, and its size is rough", "VASP supplied the band edges' small steps from the k-mesh to the true extrema, and the spin–orbit shift"], "caution": "Some of these results are doubtful; see the notes after them.", "electron_barrier_eV": -0.15, "hole_barrier_eV": 1.57, "hse06_band_gap_eV": 1.41, "interface_energy_J_per_m2": 0.05, "interface_energy_with_no_reservoir_J_per_m2": 0.94, "values_are": "means over the cells", "cells_without_a_result": 0, "barrier_standard_error_eV": 0.27, "barrier_standard_error_is": "from the difference between a cell's two interfaces", "chemical_potentials_against_the_elements_eV": {"Cd": -0.76, "Se": -0.76, "Ta": -0.96, "N": -0.96}, "cells": [{"contact_face": "(111)", "contact_strains_percent": [5.7, -0.5], "area_angstrom2": 61.6, "formula": "Cd26N42Se28Ta37", "electron_barrier_eV": -0.19, "hole_barrier_eV": 1.61, "interface_energy_J_per_m2": -0.09, "rough_electron_barriers_at_the_semiconductors_upper_and_lower_faces_from_the_field_in_its_middle_eV": [-0.45, 0.07], "k_mesh": [4, 4, 1], "largest_force_eV_per_angstrom": 0.141, "relaxation_settled": false, "thickest_mixed_layer_angstrom": 0.0, "contact_atoms": 79, "contact_atoms_over_3.6_angstrom_from_the_semiconductors": 62, "structure_from_the_learned_potential": {"lattice_angstrom": [[4.346, 7.089, 0.0], [-4.346, 7.089, 0.0], [1.385, -1.754, 41.016]], "species": ["N", "N", "N", "N", "N", "N", "N", "Ta", "Ta", "Ta", "Ta", "Ta", "Ta", "N", "N", "N", "N", "N", "N", "N", "Ta", "Ta", "Cd", "Se", "Se", "Se", "Se", "Cd", "Cd", "Cd", "Cd", "Se", "Se", "Cd", "Se", "Cd", "Se", "Cd", "Se", "Cd", "Se", "Cd", "Se", "Cd", "Se", "Cd", "Se", "Cd", "Se", "Cd", "Se", "Cd", "Se", "Cd", "Se", "Cd", "Se", "Cd", "Se", "Cd", "Se", "Cd", "Se", "Cd", "Se", "Cd", "Se", "Se", "Cd", "Cd", "Cd", "Se", "Se", "Cd", "Se", "Se", "Ta", "Ta", "N", "N", "N", "N", "N", "N", "N", "Ta", "Ta", "Ta", "Ta", "Ta", "Ta", "N", "N", "N", "N", "N", "N", "N", "Ta", "Ta", "Ta", "Ta", "Ta", "Ta", "Ta", "N", "N", "N", "N", "N", "N", "N", "Ta", "Ta", "Ta", "Ta", "Ta", "Ta", "Ta", "N", "N", "N", "N", "N", "N", "N", "Ta", "Ta", "Ta", "Ta", "Ta", "Ta", "Ta"], "cartesian_positions_angstrom": [[1.605, 11.24, -16.636], [3.202, 6.209, -16.546], [-0.562, 2.195, -16.505], [-1.665, 10.118, -16.498], [0.318, 5.185, -16.647], [0.982, 8.164, -16.651], [-2.179, 7.126, -16.546], [0.136, 0.412, -15.403], [0.834, 3.492, -15.399], [1.707, 9.614, -15.199], [-1.906, 5.464, -15.116], [-1.482, 8.548, -15.078], [1.392, 6.601, -15.106], [-0.444, 6.829, -14.322], [0.733, 12.864, -14.214], [-1.126, 3.75, -14.242], [2.656, 7.925, -14.203], [1.971, 4.875, -14.201], [0.032, 9.806, -14.172], [-3.178, 8.905, -14.008], [-0.571, 11.572, -13.596], [-0.574, 2.215, -13.122], [-0.05, 6.845, -11.942], [0.004, 4.118, -11.375], [-0.282, 11.834, -11.168], [2.224, 8.057, -11.06], [-2.276, 7.653, -10.83], [1.937, 10.602, -10.367], [-2.137, 10.148, -10.227], [2.278, 7.159, -8.365], [-2.101, 7.012, -8.271], [2.145, 4.467, -8.011], [-2.218, 4.372, -7.935], [0.006, 3.463, -6.844], [0.061, 0.822, -6.972], [-0.079, 10.534, -6.822], [0.069, 7.895, -6.995], [0.0, 14.177, -4.391], [0.0, 11.513, -4.391], [0.0, 7.088, -4.391], [0.0, 4.424, -4.391], [-2.173, 10.633, -3.136], [-2.173, 7.968, -3.136], [2.173, 10.633, -3.136], [2.173, 7.968, -3.136], [-2.173, 7.088, -0.627], [-2.173, 4.424, -0.627], [2.173, 7.088, -0.627], [2.173, 4.424, -0.627], [0.0, 10.633, 0.627], [0.0, 7.968, 0.627], [0.0, 3.544, 0.627], [0.0, 0.879, 0.627], [0.0, 7.088, 3.136], [0.0, 4.424, 3.136], [0.0, 14.177, 3.136], [0.0, 11.513, 3.136], [2.173, 10.633, 4.391], [2.173, 7.968, 4.391], [-2.173, 10.633, 4.391], [-2.173, 7.968, 4.391], [2.2, 7.04, 6.855], [2.114, 4.374, 6.958], [-2.208, 7.111, 6.881], [-2.118, 4.433, 6.919], [0.031, 10.46, 7.746], [-0.026, 0.824, 8.176], [0.015, 7.892, 8.114], [-0.044, 3.496, 8.331], [-4.247, 7.216, 10.719], [-0.091, 6.89, 10.582], [-0.155, 4.307, 10.81], [0.197, 11.614, 11.159], [-2.178, 10.472, 11.273], [2.094, 8.13, 11.644], [-2.073, 7.982, 11.867], [0.536, 11.574, 13.677], [1.887, 8.088, 14.08], [-1.218, 11.818, 14.54], [1.157, 9.882, 14.598], [0.599, 6.698, 14.63], [-2.598, 5.701, 14.687], [3.682, 7.839, 14.716], [-0.042, 3.741, 14.924], [-1.947, 8.694, 14.844], [-1.135, 6.973, 15.483], [0.684, 1.97, 15.626], [1.5, 5.02, 15.681], [-1.745, 3.995, 15.796], [-0.722, 10.105, 15.902], [-0.151, 13.198, 15.918], [-0.944, 5.513, 17.143], [1.643, 3.392, 17.095], [-3.327, 7.567, 17.142], [2.272, 6.401, 17.091], [0.631, 11.441, 17.016], [-0.278, 8.307, 17.022], [-1.438, 2.44, 17.199], [0.924, 9.751, 18.294], [-2.864, 5.784, 18.324], [-1.92, 8.867, 18.302], [3.437, 7.779, 18.183], [-1.257, 11.776, 18.196], [-0.228, 3.782, 18.431], [0.424, 6.822, 18.337], [1.794, 8.185, 19.57], [-2.102, 4.093, 19.516], [-1.581, 7.09, 19.537], [-0.387, 13.282, 19.596], [-0.897, 10.198, 19.677], [0.501, 2.002, 19.463], [1.252, 5.054, 19.418], [0.433, 11.579, 20.69], [-3.385, 7.471, 20.868], [1.539, 3.429, 20.85], [-1.272, 2.465, 20.74], [2.096, 6.428, 20.84], [-0.669, 5.427, 20.695], [-0.151, 8.392, 20.639], [1.079, 9.821, 21.9], [-2.53, 5.691, 21.906], [-1.916, 8.801, 21.969], [3.337, 7.812, 22.012], [-1.374, 11.809, 22.019], [-0.357, 3.805, 22.139], [0.25, 6.851, 22.13], [-0.094, 13.242, 23.143], [0.448, 2.014, 23.121], [1.078, 5.084, 23.124], [-2.248, 4.102, 23.361], [1.577, 8.178, 23.338], [-1.64, 7.089, 23.345], [-0.701, 10.082, 23.346]]}, "structure_relaxed_in_r2scan": {"lattice_angstrom": [[4.346, 7.089, 0.0], [-4.346, 7.089, 0.0], [1.515, -1.831, 40.776]], "species": ["N", "N", "N", "N", "N", "N", "N", "Ta", "Ta", "Ta", "Ta", "Ta", "Ta", "N", "N", "N", "N", "N", "N", "N", "Ta", "Ta", "Cd", "Se", "Se", "Se", "Se", "Cd", "Cd", "Cd", "Cd", "Se", "Se", "Cd", "Se", "Cd", "Se", "Cd", "Se", "Cd", "Se", "Cd", "Se", "Cd", "Se", "Cd", "Se", "Cd", "Se", "Cd", "Se", "Cd", "Se", "Cd", "Se", "Cd", "Se", "Cd", "Se", "Cd", "Se", "Cd", "Se", "Cd", "Se", "Cd", "Se", "Se", "Cd", "Cd", "Cd", "Se", "Se", "Cd", "Se", "Se", "Ta", "Ta", "N", "N", "N", "N", "N", "N", "N", "Ta", "Ta", "Ta", "Ta", "Ta", "Ta", "N", "N", "N", "N", "N", "N", "N", "Ta", "Ta", "Ta", "Ta", "Ta", "Ta", "Ta", "N", "N", "N", "N", "N", "N", "N", "Ta", "Ta", "Ta", "Ta", "Ta", "Ta", "Ta", "N", "N", "N", "N", "N", "N", "N", "Ta", "Ta", "Ta", "Ta", "Ta", "Ta", "Ta"], "cartesian_positions_angstrom": [[1.693, 11.202, -16.557], [3.314, 6.249, -16.465], [-0.379, 2.127, -16.519], [-1.431, 10.297, -16.376], [0.451, 5.138, -16.571], [0.982, 8.17, -16.556], [-2.097, 6.958, -16.493], [0.322, 0.375, -15.36], [1.04, 3.479, -15.397], [1.862, 9.555, -15.102], [-1.734, 5.441, -15.078], [-1.279, 8.531, -15.157], [1.576, 6.622, -15.058], [-0.306, 6.765, -14.292], [0.898, 12.854, -14.166], [-0.952, 3.69, -14.237], [2.83, 7.878, -14.106], [2.113, 4.878, -14.151], [0.237, 9.785, -14.09], [-2.972, 8.889, -14.024], [-0.424, 11.559, -13.59], [-0.365, 2.161, -13.119], [0.003, 6.817, -11.963], [-0.003, 4.096, -11.327], [-0.231, 11.836, -11.171], [2.257, 8.02, -11.016], [-2.252, 7.677, -10.851], [1.943, 10.545, -10.326], [-2.118, 10.182, -10.237], [2.292, 7.138, -8.405], [-2.12, 7.042, -8.291], [2.173, 4.461, -7.98], [-2.214, 4.406, -7.906], [0.009, 3.468, -6.86], [0.053, 0.828, -6.962], [-0.053, 10.504, -6.821], [0.078, 7.871, -6.993], [0.0, 14.177, -4.391], [0.0, 11.513, -4.391], [0.0, 7.088, -4.391], [0.0, 4.424, -4.391], [-2.173, 10.633, -3.136], [-2.173, 7.968, -3.136], [2.173, 10.633, -3.136], [2.173, 7.968, -3.136], [-2.173, 7.088, -0.627], [-2.173, 4.424, -0.627], [2.173, 7.088, -0.627], [2.173, 4.424, -0.627], [0.0, 10.633, 0.627], [0.0, 7.968, 0.627], [0.0, 3.544, 0.627], [0.0, 0.879, 0.627], [0.0, 7.088, 3.136], [0.0, 4.424, 3.136], [0.0, 14.177, 3.136], [0.0, 11.513, 3.136], [2.173, 10.633, 4.391], [2.173, 7.968, 4.391], [-2.173, 10.633, 4.391], [-2.173, 7.968, 4.391], [2.152, 6.99, 6.84], [2.152, 4.341, 6.986], [-2.199, 7.105, 6.884], [-2.164, 4.438, 6.918], [0.053, 10.562, 8.102], [-0.057, 0.856, 8.051], [0.01, 7.938, 8.072], [-0.068, 3.529, 8.304], [-4.304, 7.072, 10.536], [-0.127, 6.874, 10.512], [-0.274, 4.296, 10.8], [0.083, 11.472, 10.942], [-2.332, 10.398, 11.316], [2.089, 8.053, 11.511], [-2.186, 7.883, 11.737], [0.636, 11.488, 13.483], [1.952, 7.99, 13.947], [-1.115, 11.735, 14.328], [1.243, 9.776, 14.423], [0.669, 6.608, 14.493], [-2.511, 5.649, 14.437], [3.755, 7.731, 14.538], [0.046, 3.66, 14.7], [-1.828, 8.624, 14.674], [-1.07, 6.81, 15.337], [0.798, 1.858, 15.434], [1.626, 4.878, 15.49], [-1.647, 3.938, 15.527], [-0.608, 10.03, 15.7], [-0.01, 13.136, 15.721], [-0.759, 5.419, 16.934], [1.681, 3.288, 16.898], [-3.154, 7.509, 16.907], [2.341, 6.296, 16.858], [0.78, 11.281, 16.87], [-0.221, 8.273, 16.861], [-1.276, 2.356, 17.034], [1.16, 9.524, 18.089], [-2.738, 5.712, 18.012], [-1.861, 8.816, 18.133], [3.585, 7.572, 17.928], [-1.172, 11.622, 17.942], [-0.146, 3.743, 18.291], [0.538, 6.773, 18.168], [2.028, 7.998, 19.374], [-2.09, 4.052, 19.315], [-1.481, 7.023, 19.332], [-0.091, 13.091, 19.368], [-0.623, 10.104, 19.455], [0.546, 1.904, 19.309], [1.414, 4.965, 19.257], [0.636, 11.494, 20.743], [-3.202, 7.4, 20.734], [1.772, 3.274, 20.66], [-1.206, 2.45, 20.503], [2.446, 6.278, 20.63], [-0.551, 5.372, 20.454], [0.055, 8.256, 20.406], [1.236, 9.62, 21.707], [-2.287, 5.72, 21.822], [-1.674, 8.645, 21.818], [3.505, 7.782, 21.806], [-1.217, 11.646, 21.838], [-0.194, 3.686, 21.888], [0.608, 6.691, 21.893], [0.052, 13.155, 22.896], [0.671, 1.901, 22.889], [1.274, 4.848, 22.864], [-2.103, 3.966, 23.076], [1.76, 8.14, 23.198], [-1.203, 6.997, 23.253], [-0.47, 10.039, 23.108]]}}, {"contact_face": "(111)", "contact_strains_percent": [4.4, -3.9], "area_angstrom2": 92.4, "formula": "Cd37N66Se39Ta56", "electron_barrier_eV": -0.12, "hole_barrier_eV": 1.53, "interface_energy_J_per_m2": 0.19, "rough_electron_barriers_at_the_semiconductors_upper_and_lower_faces_from_the_field_in_its_middle_eV": [0.35, -0.58], "depth_of_the_deepest_atom_whose_bonding_differs_from_the_bulks_angstrom": 4.0, "k_mesh": [4, 2, 1], "largest_force_eV_per_angstrom": 0.204, "relaxation_settled": false, "thickest_mixed_layer_angstrom": 0.0, "contact_atoms": 122, "contact_atoms_over_3.6_angstrom_from_the_semiconductors": 105, "structure_from_the_learned_potential": {"lattice_angstrom": [[4.346, 7.089, 0.0], [-8.692, 7.089, 0.0], [-0.997, -1.251, 40.163]], "species": ["N", "N", "N", "N", "N", "N", "N", "N", "N", "N", "N", "Ta", "Ta", "Ta", "Ta", "Ta", "Ta", "Ta", "Ta", "Ta", "N", "N", "N", "N", "N", "N", "N", "N", "N", "N", "N", "Ta", "Ta", "Ta", "Cd", "Se", "Se", "Se", "Cd", "Se", "Se", "Se", "Cd", "Cd", "Cd", "Cd", "Cd", "Se", "Se", "Se", "Cd", "Cd", "Se", "Cd", "Se", "Cd", "Se", "Cd", "Se", "Cd", "Se", "Cd", "Se", "Cd", "Se", "Cd", "Se", "Cd", "Se", "Cd", "Se", "Cd", "Se", "Cd", "Se", "Cd", "Se", "Cd", "Se", "Cd", "Se", "Cd", "Se", "Cd", "Se", "Cd", "Se", "Cd", "Se", "Cd", "Se", "Cd", "Se", "Cd", "Se", "Cd", "Se", "Cd", "Se", "Cd", "Cd", "Se", "Se", "Cd", "Se", "Cd", "Se", "Se", "Se", "Cd", "Ta", "Ta", "N", "N", "N", "N", "N", "N", "N", "N", "N", "N", "N", "Ta", "Ta", "Ta", "Ta", "Ta", "Ta", "Ta", "Ta", "Ta", "N", "N", "N", "N", "N", "N", "N", "N", "N", "N", "N", "Ta", "Ta", "Ta", "Ta", "Ta", "Ta", "Ta", "Ta", "Ta", "Ta", "Ta", "N", "N", "N", "N", "N", "N", "N", "N", "N", "N", "N", "Ta", "Ta", "Ta", "Ta", "Ta", "Ta", "Ta", "Ta", "Ta", "Ta", "Ta", "N", "N", "N", "N", "N", "N", "N", "N", "N", "N", "N", "Ta", "Ta", "Ta", "Ta", "Ta", "Ta", "Ta", "Ta", "Ta", "Ta", "Ta"], "cartesian_positions_angstrom": [[-5.929, 8.155, -17.045], [-0.048, 2.518, -16.86], [-3.892, 13.43, -17.118], [-3.439, 10.057, -17.108], [-2.79, 3.626, -16.991], [-0.376, 5.76, -17.044], [2.474, 4.41, -16.984], [-0.718, 8.883, -17.044], [-5.559, 4.824, -16.898], [-3.066, 7.008, -16.996], [1.945, 7.67, -16.888], [-6.958, 9.788, -15.809], [-6.559, 6.442, -15.807], [-4.207, 8.387, -15.758], [1.398, 5.812, -15.752], [-0.551, 0.72, -15.722], [-3.851, 5.289, -15.664], [1.01, 9.163, -15.496], [-1.918, 10.362, -15.509], [-1.442, 7.051, -15.491], [-0.113, 10.551, -14.724], [0.74, 4.188, -14.675], [-2.413, 8.626, -14.727], [0.328, 7.397, -14.616], [-2.891, 11.866, -14.617], [3.094, 6.122, -14.612], [-1.636, 2.228, -14.497], [-2.052, 5.456, -14.498], [-7.532, 8.001, -14.579], [-4.861, 6.709, -14.47], [-5.264, 9.831, -14.396], [-0.96, 3.96, -13.899], [-4.653, 11.7, -13.932], [-5.911, 8.113, -13.543], [0.321, 7.194, -12.272], [-4.286, 4.347, -11.813], [-0.245, 4.504, -11.52], [-4.384, 11.927, -11.482], [-3.941, 6.746, -11.145], [-6.334, 7.984, -11.038], [2.4, 7.855, -10.858], [-1.806, 8.05, -10.728], [-2.148, 10.689, -10.673], [2.124, 3.551, -10.664], [-2.484, 3.223, -10.322], [2.12, 7.0, -8.408], [-2.014, 7.105, -8.197], [-2.199, 11.456, -8.12], [2.117, 4.334, -8.154], [-2.196, 4.449, -8.033], [-6.529, 6.955, -7.787], [-0.02, 10.604, -6.848], [0.104, 7.951, -6.915], [-4.4, 10.622, -6.869], [-4.268, 7.951, -6.974], [-0.031, 3.483, -6.849], [-0.093, 0.821, -6.962], [0.0, 7.088, -4.391], [0.0, 4.424, -4.391], [-4.346, 7.088, -4.391], [-4.346, 4.424, -4.391], [-4.346, 14.177, -4.391], [-4.346, 11.513, -4.391], [-2.173, 3.544, -3.136], [2.173, 7.968, -3.136], [-2.173, 10.633, -3.136], [-2.173, 7.968, -3.136], [-6.519, 10.633, -3.136], [-6.519, 7.968, -3.136], [2.173, 7.088, -0.627], [2.173, 4.424, -0.627], [-2.173, 7.088, -0.627], [-2.173, 4.424, -0.627], [-6.519, 7.088, -0.627], [-2.173, 11.513, -0.627], [0.0, 3.544, 0.627], [0.0, 0.879, 0.627], [0.0, 10.633, 0.627], [0.0, 7.968, 0.627], [-4.346, 10.633, 0.627], [-4.346, 7.968, 0.627], [-4.346, 14.177, 3.136], [-4.346, 11.513, 3.136], [0.0, 7.088, 3.136], [0.0, 4.424, 3.136], [-4.346, 7.088, 3.136], [-4.346, 4.424, 3.136], [-6.519, 10.633, 4.391], [-6.519, 7.968, 4.391], [-2.173, 3.544, 4.391], [2.173, 7.968, 4.391], [-2.173, 10.633, 4.391], [-2.173, 7.968, 4.391], [-6.63, 7.133, 6.945], [-2.187, 11.517, 6.859], [2.039, 7.272, 6.932], [2.222, 4.48, 6.892], [-2.326, 7.084, 6.93], [-2.081, 4.408, 6.854], [-4.322, 10.192, 7.737], [0.008, 10.68, 8.07], [-4.461, 7.714, 8.297], [-0.124, 0.915, 8.309], [0.025, 3.779, 8.357], [-0.166, 8.046, 8.361], [3.329, 5.877, 9.592], [-3.439, 11.222, 10.214], [-3.003, 4.577, 10.203], [1.103, 4.942, 10.497], [-0.04, 7.233, 10.908], [-3.186, 4.27, 12.555], [-3.87, 10.808, 12.57], [-5.709, 10.584, 13.18], [-0.194, 7.803, 13.136], [-3.033, 9.16, 13.165], [-2.143, 2.736, 13.194], [-0.666, 11.125, 13.157], [-2.626, 5.995, 13.27], [-3.331, 12.518, 13.33], [2.62, 6.646, 13.349], [-5.401, 7.271, 13.442], [0.658, 1.505, 13.427], [0.173, 4.689, 13.456], [-6.201, 8.934, 14.143], [1.997, 5.059, 14.189], [-4.301, 14.006, 14.256], [1.476, 8.194, 14.367], [-5.824, 5.455, 14.232], [-0.526, 3.024, 14.279], [-3.54, 7.594, 14.26], [-0.867, 6.284, 14.214], [-1.245, 9.391, 14.383], [1.302, 3.069, 15.668], [0.875, 6.291, 15.624], [-1.045, 1.297, 15.568], [-2.279, 10.977, 15.564], [0.51, 9.725, 15.471], [-7.098, 6.921, 15.756], [-1.896, 7.535, 15.619], [-1.454, 4.404, 15.752], [-4.744, 8.847, 15.73], [-5.159, 12.301, 15.686], [-4.355, 5.766, 15.741], [-2.233, 2.658, 16.792], [-2.614, 5.782, 16.911], [-5.377, 7.175, 17.026], [0.579, 1.367, 16.99], [-0.11, 7.949, 16.745], [-2.851, 9.206, 16.703], [-5.671, 10.542, 16.91], [0.269, 4.557, 16.989], [-4.832, 3.857, 16.809], [-3.416, 12.227, 16.88], [2.6, 6.791, 16.882], [1.475, 8.109, 18.284], [-3.162, 4.153, 18.239], [-5.956, 5.314, 18.156], [-4.347, 13.742, 18.175], [-0.778, 6.231, 17.982], [-3.457, 7.506, 17.983], [-6.351, 8.815, 18.125], [-0.514, 2.878, 18.165], [-1.239, 9.304, 18.172], [-3.899, 10.407, 18.189], [2.014, 5.07, 18.11], [-1.328, 4.502, 19.364], [-1.835, 7.492, 19.452], [-4.625, 8.694, 19.372], [1.357, 3.248, 19.27], [0.452, 9.617, 19.461], [-2.264, 10.82, 19.532], [-4.945, 11.992, 19.315], [0.827, 6.288, 19.487], [-4.19, 5.845, 19.347], [-6.905, 7.018, 19.343], [-1.0, 1.117, 19.363], [-2.074, 2.717, 20.653], [-2.469, 5.706, 20.714], [-5.298, 7.104, 20.82], [0.739, 1.534, 20.576], [-0.042, 7.926, 20.696], [-2.92, 9.071, 20.598], [-5.634, 10.364, 20.695], [0.324, 4.466, 20.752], [-4.783, 4.125, 20.617], [-3.277, 12.473, 20.662], [2.696, 6.459, 20.58], [-0.673, 6.145, 21.851], [-1.156, 9.404, 21.859], [-3.829, 10.64, 21.902], [1.992, 4.926, 22.041], [-3.189, 4.095, 22.093], [-5.878, 5.304, 22.028], [-4.333, 14.014, 21.926], [1.726, 7.994, 22.016], [-3.4, 7.381, 21.802], [-6.341, 8.702, 22.045], [-0.366, 2.792, 22.041]]}, "structure_relaxed_in_r2scan": {"lattice_angstrom": [[4.346, 7.089, 0.0], [-8.692, 7.089, 0.0], [-1.026, -1.2, 40.146]], "species": ["N", "N", "N", "N", "N", "N", "N", "N", "N", "N", "N", "Ta", "Ta", "Ta", "Ta", "Ta", "Ta", "Ta", "Ta", "Ta", "N", "N", "N", "N", "N", "N", "N", "N", "N", "N", "N", "Ta", "Ta", "Ta", "Cd", "Se", "Se", "Se", "Cd", "Se", "Se", "Se", "Cd", "Cd", "Cd", "Cd", "Cd", "Se", "Se", "Se", "Cd", "Cd", "Se", "Cd", "Se", "Cd", "Se", "Cd", "Se", "Cd", "Se", "Cd", "Se", "Cd", "Se", "Cd", "Se", "Cd", "Se", "Cd", "Se", "Cd", "Se", "Cd", "Se", "Cd", "Se", "Cd", "Se", "Cd", "Se", "Cd", "Se", "Cd", "Se", "Cd", "Se", "Cd", "Se", "Cd", "Se", "Cd", "Se", "Cd", "Se", "Cd", "Se", "Cd", "Se", "Cd", "Cd", "Se", "Se", "Cd", "Se", "Cd", "Se", "Se", "Se", "Cd", "Ta", "Ta", "N", "N", "N", "N", "N", "N", "N", "N", "N", "N", "N", "Ta", "Ta", "Ta", "Ta", "Ta", "Ta", "Ta", "Ta", "Ta", "N", "N", "N", "N", "N", "N", "N", "N", "N", "N", "N", "Ta", "Ta", "Ta", "Ta", "Ta", "Ta", "Ta", "Ta", "Ta", "Ta", "Ta", "N", "N", "N", "N", "N", "N", "N", "N", "N", "N", "N", "Ta", "Ta", "Ta", "Ta", "Ta", "Ta", "Ta", "Ta", "Ta", "Ta", "Ta", "N", "N", "N", "N", "N", "N", "N", "N", "N", "N", "N", "Ta", "Ta", "Ta", "Ta", "Ta", "Ta", "Ta", "Ta", "Ta", "Ta", "Ta"], "cartesian_positions_angstrom": [[-5.799, 8.29, -16.9], [0.052, 2.608, -16.811], [-3.772, 13.369, -17.06], [-3.288, 10.054, -16.995], [-2.684, 3.714, -16.966], [-0.209, 5.801, -16.99], [2.738, 4.406, -16.775], [-0.55, 8.859, -16.974], [-5.459, 4.84, -16.814], [-2.86, 7.064, -16.94], [2.127, 7.668, -16.925], [-6.881, 9.942, -15.722], [-6.484, 6.466, -15.789], [-3.994, 8.353, -15.706], [1.562, 5.81, -15.713], [-0.388, 0.788, -15.725], [-3.732, 5.409, -15.592], [1.111, 9.216, -15.484], [-1.825, 10.469, -15.401], [-1.327, 7.088, -15.468], [0.018, 10.586, -14.698], [0.868, 4.253, -14.542], [-2.268, 8.691, -14.642], [0.475, 7.449, -14.606], [-2.83, 11.94, -14.535], [3.221, 6.229, -14.56], [-1.526, 2.285, -14.503], [-1.935, 5.494, -14.438], [-7.436, 8.08, -14.526], [-4.778, 6.78, -14.355], [-5.155, 9.8, -14.348], [-0.87, 3.995, -13.856], [-4.613, 11.742, -13.942], [-5.848, 8.16, -13.474], [0.476, 7.274, -12.339], [-4.299, 4.216, -11.752], [-0.217, 4.54, -11.468], [-4.394, 11.954, -11.483], [-3.832, 6.633, -11.338], [-6.221, 7.976, -10.973], [2.504, 7.872, -10.817], [-1.781, 8.017, -10.771], [-2.222, 10.644, -10.67], [2.133, 3.551, -10.639], [-2.399, 3.24, -10.272], [2.146, 7.02, -8.383], [-2.012, 7.128, -8.242], [-2.193, 11.474, -8.121], [2.139, 4.348, -8.121], [-2.178, 4.475, -7.974], [-6.494, 6.998, -7.941], [-0.021, 10.606, -6.859], [0.103, 7.955, -6.914], [-4.371, 10.618, -6.871], [-4.258, 7.95, -6.972], [-0.01, 3.474, -6.848], [-0.042, 0.818, -6.963], [0.0, 7.088, -4.391], [0.0, 4.424, -4.391], [-4.346, 7.088, -4.391], [-4.346, 4.424, -4.391], [-4.346, 14.177, -4.391], [-4.346, 11.513, -4.391], [-2.173, 3.544, -3.136], [2.173, 7.968, -3.136], [-2.173, 10.633, -3.136], [-2.173, 7.968, -3.136], [-6.519, 10.633, -3.136], [-6.519, 7.968, -3.136], [2.173, 7.088, -0.627], [2.173, 4.424, -0.627], [-2.173, 7.088, -0.627], [-2.173, 4.424, -0.627], [-6.519, 7.088, -0.627], [-2.173, 11.513, -0.627], [0.0, 3.544, 0.627], [0.0, 0.879, 0.627], [0.0, 10.633, 0.627], [0.0, 7.968, 0.627], [-4.346, 10.633, 0.627], [-4.346, 7.968, 0.627], [-4.346, 14.177, 3.136], [-4.346, 11.513, 3.136], [0.0, 7.088, 3.136], [0.0, 4.424, 3.136], [-4.346, 7.088, 3.136], [-4.346, 4.424, 3.136], [-6.519, 10.633, 4.391], [-6.519, 7.968, 4.391], [-2.173, 3.544, 4.391], [2.173, 7.968, 4.391], [-2.173, 10.633, 4.391], [-2.173, 7.968, 4.391], [-6.622, 7.159, 6.962], [-2.2, 11.544, 6.845], [2.041, 7.223, 6.939], [2.196, 4.46, 6.882], [-2.334, 7.111, 6.948], [-2.065, 4.45, 6.832], [-4.347, 10.222, 7.751], [0.014, 10.68, 7.985], [-4.464, 7.733, 8.322], [-0.121, 0.953, 8.284], [-0.01, 3.813, 8.436], [-0.156, 8.049, 8.31], [3.395, 5.976, 9.693], [-3.462, 11.197, 10.224], [-2.865, 4.014, 10.234], [1.139, 5.033, 10.498], [0.137, 7.418, 10.947], [-3.025, 4.191, 12.61], [-3.748, 10.745, 12.598], [-5.541, 10.538, 13.291], [-0.049, 7.83, 13.171], [-2.845, 9.139, 13.144], [-2.025, 2.701, 13.326], [-0.472, 11.081, 13.263], [-2.439, 5.964, 13.232], [-3.136, 12.446, 13.329], [2.808, 6.606, 13.384], [-5.26, 7.224, 13.539], [0.797, 1.457, 13.491], [0.323, 4.598, 13.444], [-6.064, 8.894, 14.227], [2.104, 5.039, 14.31], [-4.098, 13.888, 14.192], [1.638, 8.043, 14.508], [-5.664, 5.337, 14.364], [-0.369, 2.988, 14.275], [-3.364, 7.496, 14.164], [-0.632, 6.283, 14.219], [-1.144, 9.341, 14.435], [1.486, 3.06, 15.671], [0.957, 6.134, 15.68], [-0.911, 1.301, 15.704], [-2.141, 10.949, 15.658], [0.654, 9.62, 15.588], [-6.966, 6.944, 15.736], [-1.848, 7.395, 15.604], [-1.284, 4.332, 15.741], [-4.579, 8.816, 15.768], [-4.957, 12.34, 15.714], [-4.171, 5.734, 15.763], [-2.118, 2.79, 16.95], [-2.416, 5.632, 16.893], [-5.296, 7.185, 17.053], [0.863, 1.376, 17.009], [-0.044, 7.796, 16.695], [-2.694, 9.14, 16.662], [-5.525, 10.604, 16.963], [0.429, 4.482, 17.109], [-4.652, 3.863, 16.86], [-3.261, 12.312, 17.036], [2.655, 6.736, 16.839], [1.579, 8.037, 18.138], [-3.103, 4.282, 18.359], [-5.717, 5.326, 18.148], [-4.317, 13.968, 18.226], [-0.669, 6.194, 18.088], [-3.347, 7.38, 18.046], [-6.165, 8.803, 18.23], [-0.335, 2.712, 18.213], [-1.077, 9.309, 18.138], [-3.765, 10.368, 18.145], [2.166, 5.114, 18.243], [-1.186, 4.408, 19.36], [-1.679, 7.528, 19.504], [-4.478, 8.672, 19.429], [1.497, 3.241, 19.273], [0.783, 9.587, 19.368], [-2.205, 10.936, 19.495], [-4.702, 12.065, 19.363], [0.981, 6.41, 19.573], [-4.155, 5.908, 19.531], [-6.767, 6.966, 19.417], [-1.089, 1.196, 19.601], [-1.962, 2.894, 20.823], [-2.363, 5.732, 20.692], [-5.24, 7.219, 20.954], [0.837, 1.49, 20.623], [0.026, 8.112, 20.75], [-2.739, 9.151, 20.49], [-5.515, 10.414, 20.665], [0.465, 4.525, 20.714], [-4.716, 4.022, 20.732], [-3.117, 12.51, 20.834], [2.834, 6.38, 20.665], [-0.586, 6.23, 21.798], [-1.185, 9.428, 21.953], [-3.72, 10.614, 21.88], [2.112, 4.837, 22.092], [-3.091, 4.203, 22.182], [-5.753, 5.428, 22.184], [-4.286, 14.028, 22.023], [1.855, 8.108, 21.933], [-3.253, 7.51, 21.821], [-6.247, 8.83, 22.081], [-0.177, 2.947, 22.133]]}}], "notes_on_the_results": {"notes": ["the relaxation of cells 1 and 2 stopped before it had settled, so those values aren't a fully relaxed interface's", "at this strain the contact's ideal crystal is unstable, and distorts in the cell as it does in the bulk; the interface energy is rough, since a thin film needn't distort just as that bulk does, and each 0.03 eV an atom between them is worth about 0.3 J/m², or 31% of a typical 1 J/m²", "at electron barriers under 0.16 eV the Fermi level is inside r²SCAN's own conduction band, whose electrons may hold the barrier up", "a negative interface energy may mean that the two crystals gain by reacting, or may come from where a free chemical potential was put in its range. The barrier is that of the arrangements found, and another search could give a different one", "the search could add or remove atoms at the chemical potentials given, as if from a reservoir, and the interface energy includes what that gained; had the two crystals been their only source, with pure elements left over, the same cells would give 0.94 J/m², or less if those elements reacted in turn", "the calculated gap is 0.2 to 0.4 eV narrower than the measured one"]}, "run_times": ["structure search with the learned potential PET-MAD, 4 runs (133 to 198 atoms): 580 to 860 s each on 16 vCPUs (Intel Xeon).", "r²SCAN relaxation in our DFT code, 2 runs (133 to 198 atoms): 1,013 to 2,393 s each on 16 vCPUs (AMD EPYC).", "r²SCAN single point in our DFT code (133 atoms): 618 s on 16 vCPUs (AMD EPYC).", "r²SCAN single point in our DFT code (198 atoms): 150 s on 60 vCPUs (AMD EPYC).", "relaxation of the strained bulk contact with the learned potential PET-MAD, 2 runs (2 atoms): 13 to 14 s each on 4 vCPUs (AMD EPYC).", "relaxations of a shaken bulk supercell with the learned potential PET-MAD, 2 runs (56 to 88 atoms): 43 to 88 s each on 16 vCPUs (AMD EPYC).", "r²SCAN relaxation of a bulk supercell of the contact in our DFT code, 2 runs (56 to 88 atoms): 221 to 341 s each on 16 vCPUs (AMD EPYC).", "r²SCAN single point of a bulk supercell of the contact in our DFT code, 4 runs (56 to 88 atoms): 22 to 232 s each on 16 vCPUs (AMD EPYC, Intel Xeon).", "r²SCAN single points of the bulk references in our DFT code (2 atoms): 4 s on 16 vCPUs (AMD EPYC)."]}